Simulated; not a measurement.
{"formula": "ErMn2O5", "space_group": "Pbam", "property": "Bader charges", "method": {"name": "r²SCAN+U (U = 1.7 eV on Mn), with Bader's analysis of the density", "program": "our DFT code", "known_error": "In our tests on ten compounds of lanthanides with 4f in the core, our DFT code's charge on the lanthanide was 0.03 to 0.08 e higher than VASP's, and no other element's differed by more."}, "notes": ["Sites are numbered by element in the order of the structure's list, and are given only where an element's atoms differ by 0.05 e or more.", "A Bader charge is not an oxidation state: in a salt it's usually smaller, and in an alloy it also counts how the atoms share the space.", "Our own script averages the atoms' charges, and gives any maximum of the density on a bond between two like atoms of a non-metal or metalloid to those atoms.", "The remaining notes are on the crystal's structure and ground state.", "Er is calculated as trivalent, with its 4f electrons held in the core, so their moment and levels are left out. Its PAW file is pslibrary's, regenerated with an added f projector that was set by agreement with VASP.", "In our tests on oxides, the gap in r²SCAN with a U missed measured ones by 0.5 eV on average, and was about as often too wide as too narrow.", "r²SCAN+U can choose the wrong magnetic order, or give one to a crystal that really has none."], "values": {"mean_charges_e": {"Er": 2.25, "Mn": 1.91, "O": -1.21}, "charges_of_unlike_sites_e": {"Mn1": 2.0, "Mn2": 1.82, "O1": -1.27, "O2": -1.2, "O3": -1.14, "O4": -1.23}, "mean_basin_volumes_Å3": {"Er": 12.2, "Mn": 7.6, "O": 11.7}}, "structure": {"cell": {"a": 7.182, "b": 8.44, "c": 5.674}, "sites": [["Er", "4g", 0.1361, 0.3291, 0], ["Mn", "4e", 0, 0, 0.2538], ["Mn", "4h", 0.0862, 0.6514, 0.5], ["O", "4f", 0, 0.5, 0.2692], ["O", "4g", 0.1642, 0.0573, 0], ["O", "4h", 0.1509, 0.0693, 0.5], ["O", "8i", 0.1078, 0.7939, 0.2405]], "relaxed_in": "r²SCAN+U (U = 1.7 eV on Mn)", "starting_structure": "a measured one from the Crystallography Open Database"}, "ground_state": {"method": "r²SCAN+U", "program": "our DFT code", "energy_above_hull_meV_per_atom": 0, "magnetic_order_without_4f_moments": "antiferromagnetic"}, "run_times": {"this_property": ["Our DFT code, r²SCAN+U single point with Bader charges (64 atoms, 64 k-points, spin-polarised): 6.9 min on 16 vCPUs (AMD EPYC)."]}}